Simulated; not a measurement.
{"formula": "MgV2O5", "space_group": "Cmcm", "property": "infrared spectrum", "method": {"name": "PBEsol+U (U = 2.4 eV on V), from the harmonic vibrations at Γ and the Born charges", "program": "dft", "known_error": "In our tests of r²SCAN on 200 measured infrared and Raman lines of 41 crystals, half of the frequencies were within 1.6% and nine in ten within 7%, soft ones worst, but no intensity was compared with a measurement; none of those tests was in PBEsol+U."}, "notes": ["By symmetry, the optical modes are 8Ag + 5B1g + 3B2g + 8B3g, seen in Raman spectra alone; 7B1u + 7B2u + 4B3u, seen in infrared spectra alone; and 3Au, seen in neither.", "The magnetic order has less symmetry than the atoms, and the modes are averaged over its domains, so any splitting that it causes is left out.", "The lines are at their harmonic, transverse frequencies. Stability away from Γ wasn't calculated. Only some are described one by one, mostly the strongest. Intensities are areas, averaged over directions and for a mole of the formula as it's written. A relative one has the largest as 100, and is null where symmetry forbids the line. Brackets give the direction of the field that is absorbed. Only the main shares of the kinetic energy are given. A line with no motion named may still stretch bonds.", "The remaining notes are on the crystal's structure and ground state.", "r²SCAN+U can choose the wrong magnetic order, or give one to a crystal that really has none.", "A U can give moments to a compound with one d electron that really has none, as it does the metal SrVO₃, and VO₂, whose ions really pair."], "caution": "Some of these results are doubtful; see the notes after them.", "values": {"infrared_active_lines": 18, "strongest_line_cm-1": 503, "its_intensity_km_per_mol": 1586, "total_intensity_km_per_mol": 5801, "highest_polar_longitudinal_frequency_cm-1": 1070, "lines": [{"frequency_cm-1": 97, "symmetry": "Ag", "relative_intensity": null, "raman_active": true, "kinetic_energy": "V 47%, O 37%, Mg 16%"}, {"frequency_cm-1": 273, "symmetry": "B2u (∥ b)", "relative_intensity": 10, "raman_active": false, "kinetic_energy": "O 67%, Mg 32%"}, {"frequency_cm-1": 299, "symmetry": "B1u (∥ c)", "relative_intensity": 16, "raman_active": false, "kinetic_energy": "Mg 67%, O 31%"}, {"frequency_cm-1": 401, "symmetry": "B2u (∥ b)", "relative_intensity": 13, "raman_active": false, "kinetic_energy": "O 55%, Mg 39%"}, {"frequency_cm-1": 499, "symmetry": "B2u (∥ b)", "relative_intensity": 13, "raman_active": false, "kinetic_energy": "O 73%, V 26%"}, {"frequency_cm-1": 503, "symmetry": "B1u (∥ c)", "relative_intensity": 100, "raman_active": false, "kinetic_energy": "O 68%, V 32%"}, {"frequency_cm-1": 519, "symmetry": "B3u (∥ a)", "relative_intensity": 33, "raman_active": false, "kinetic_energy": "O 73%, Mg 23%"}, {"frequency_cm-1": 565, "symmetry": "B3u (∥ a)", "relative_intensity": 95, "raman_active": false, "kinetic_energy": "O 78%, V 22%"}, {"frequency_cm-1": 992, "symmetry": "B2u (∥ b)", "relative_intensity": 66, "raman_active": false, "kinetic_energy": "O 77%, V 23%", "motion": "stretches V–O"}, {"frequency_cm-1": 1009, "symmetry": "Ag", "relative_intensity": null, "raman_active": true, "kinetic_energy": "O 76%, V 24%", "motion": "stretches V–O"}], "all_absorbing_lines_cm-1": [112, 169, 195, 203, 262, 273, 299, 324, 401, 424, 499, 503, 519, 565, 608, 646, 951, 992], "their_relative_intensities": [1, 1, 0, 1, 0, 10, 16, 3, 13, 1, 13, 100, 33, 95, 1, 0, 10, 66]}, "structure": {"cell": {"a": 3.672, "b": 9.989, "c": 11.024}, "sites": [["Mg", "4c", 0, 0.1111, 0.25], ["V", "8f", 0, 0.1999, 0.5972], ["O", "4c", 0, 0.6981, 0.25], ["O", "8f", 0, 0.041, 0.6274], ["O", "8f", 0, 0.2361, 0.0779]], "relaxed_in": "r²SCAN+U (U = 1 eV on V)", "starting_structure": "a calculated one from the Materials Project"}, "ground_state": {"method": "r²SCAN+U", "program": "dft", "energy_above_hull_meV_per_atom": 20, "magnetic_order": "antiferromagnetic"}, "notes_on_the_results": {"notes": ["Perturbation theory here doesn't take r²SCAN+U with spin, so the crystal was relaxed again in PBEsol+U, with a U of 2.4 eV on V. These results are for that crystal, and the structure that is given is the one from which it began. The new cell is the same size, and its gap on the k-mesh is 2.19 eV.", "The second strongest line, at 565 cm⁻¹, is 95% as strong as the strongest, so a small error could make them change places.", "The Born charges, as means over directions and each element's atoms, are 2.37 for Mg, 3.30 for V and −1.79 for O."]}, "run_times": {"this_property": ["PBEsol+U single point, 2 runs (32 atoms, 24 k-points, spin-polarised): 37 to 40 s each on 4 vCPUs (Intel Xeon).", "PBEsol+U single point (32 atoms, 96 k-points, spin-polarised): 23 s on 16 vCPUs (AMD EPYC).", "PBEsol+U search for the lowest filling of the orbitals (32 atoms, 8 k-points, spin-polarised, light settings): 16 s on 4 vCPUs (Intel Xeon).", "PBEsol+U relaxation (32 atoms, 24 k-points, spin-polarised, 4 steps): 97 s on 16 vCPUs (AMD EPYC).", "PBEsol+U single point with band energies, 3 runs (32 atoms, 96 k-points, spin-polarised): from 20 s (bands at 25 k-points) to 27 s (bands at 40 k-points) on 16 vCPUs (AMD EPYC), summing to 73 s.", "PBEsol+U DFPT Γ-point phonons, permittivity and Born charges with their ground state (32 atoms, 40 k-points, 48-point k-mesh for the field's response in a reduced basis, spin-polarised): 42 min on 16 vCPUs (AMD EPYC).", "Together these used 12 vCPU-hours."]}}